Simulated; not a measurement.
{"material": "amorphous Si₀.₇Ge₀.₃O₂ on 4H-SiC", "family": "amorphous insulators on GaN and silicon carbide", "design": {"channel": "4H-SiC", "host": "Si", "guest": "Ge", "share": 0.3, "nitrogen": 0}, "what": "one cell of amorphous Si₀.₇Ge₀.₃O₂", "formula": "Ge12O80Si28", "method": "Quenched from the melt with the learned potential PET-MAD, which also gave the vibrations, and relaxed with its cell in r²SCAN (our DFT code). The gap with vibrations is from one snapshot, so its difference from the gap at rest is noisy. A gap is at Γ. It passes over one filled level for every 20 anions, and up to as many empty ones that are spread over fewer than ten atoms. The optical permittivity is from r²SCAN in VASP.", "check_against_measurements": {"summary": "Barriers for holes were compared with 18 photoemission values from three groups, mostly of simple oxides on GaN. A change of insulator within one group's values was 0.63 eV off, against 1.03 eV for predicting no change, but among the metal oxides alone it was hardly better than predicting no change. Barriers for electrons failed the same check (1.6 eV off, no better than no change), and oxynitrides, the interface's own dipole and the other properties are unchecked.", "properties": {"barrier for holes": {"bar": "missed, with an error in a change of 0.63 eV, where 0.5 was allowed and predicting no change gives 1.03", "least_change_taken_as_resolved": "0.65 eV"}}, "failed": {"barrier for electrons": "an error in a change of 1.63 eV, against a bar of 0.50 and 1.60 for predicting no change"}}, "known_limit": "Against 12 measured cases on GaN and SiC, ten of this method's conduction edges were within about 0.8 eV, as often high as low. MgO's was about 3 eV too low, and that of an oxide of Al and Ti 1.5 eV too high. So a change in the barrier for electrons between insulators was no better than predicting none.", "caveats": ["By our own rule, a cell is partly crystallised if its cations' strongest Bragg peak is over half a perfect crystal's. Glassy ones have 0.15 to 0.4 of it, and some lie between.", "The hybrid's gaps of these glasses can miss those of real films by about 2 eV either way. Silica's is 9.9 eV against a measured 8.9 (Afanas'ev and Stesmans, 2000), and MgO's barriers on GaN are 2.3 eV for holes and 0.1 for electrons, against a measured 1.2 and 2.8 (Supardan and colleagues, 2019)."], "quench_ps": 13.8, "partly_crystallised": false, "density_g_cm3": 2.626, "optical_permittivity_zz": 2.22, "gap_ev": {"r2scan": 4.813, "hse06": 6.032, "dielectric_dependent_pbe0": 8.986, "dielectric_dependent_pbe0_with_vibrations": 8.698}, "cations": {"Ge": {"anions_around": 4.0, "median_bond_angstrom": 1.743}, "Si": {"anions_around": 4.0, "median_bond_angstrom": 1.619}}, "largest_force_left_ev_angstrom": 0.032, "structure_from_learned_potential": {"lattice_angstrom": [[12.316, 0.0, 0.0], [0.0, 12.316, 0.0], [0.0, 0.0, 12.316]], "sites_fractional": [["Ge", 0.4879, 0.9063, 0.1984], ["O", 0.1441, 0.2593, 0.1615], ["Ge", 0.6983, 0.565, 0.3684], ["O", 0.4026, 0.426, 0.6906], ["O", 0.2023, 0.4785, 0.6023], ["O", 0.8151, 0.5945, 0.446], ["O", 0.8963, 0.5641, 0.2229], ["Si", 0.4574, 0.2269, 0.3442], ["O", 0.2141, 0.3772, 0.7832], ["Ge", 0.3401, 0.8048, 0.5379], ["O", 0.2317, 0.4947, 0.9694], ["O", 0.7837, 0.2535, 0.6848], ["O", 0.1209, 0.3127, 0.9579], ["O", 0.3706, 0.8235, 0.7903], ["Si", 0.7137, 0.7636, 0.2195], ["O", 0.6722, 0.3651, 0.0052], ["O", 0.7142, 0.0172, 0.4289], ["O", 0.0068, 0.7429, 0.1699], ["O", 0.7767, 0.8133, 0.3238], ["O", 0.6574, 0.6538, 0.2693], ["O", 0.3483, 0.9507, 0.2415], ["O", 0.7511, 0.7551, 0.8409], ["O", 0.9337, 0.6564, 0.8124], ["O", 0.7999, 0.7256, 0.1263], ["O", 0.5622, 0.7652, 0.9492], ["Ge", 0.6619, 0.9998, 0.0837], ["Si", 0.1689, 0.3746, 0.2199], ["O", 0.7303, 0.1157, 0.0293], ["Ge", 0.0338, 0.0506, 0.3218], ["Si", 0.8473, 0.7375, 0.7549], ["Si", 0.0317, 0.3069, 0.3884], ["O", 0.2919, 0.4089, 0.1934], ["Si", 0.0593, 0.0308, 0.0595], ["O", 0.149, 0.3553, 0.3503], ["O", 0.4831, 0.6274, 0.8054], ["O", 0.8391, 0.4755, 0.8978], ["Si", 0.5081, 0.134, 0.7031], ["Si", 0.8447, 0.572, 0.5713], ["O", 0.2123, 0.8536, 0.5792], ["O", 0.5635, 0.1521, 0.3547], ["O", 0.8088, 0.0887, 0.8297], ["Si", 0.9134, 0.9423, 0.6224], ["Si", 0.5031, 0.3733, 0.7623], ["O", 0.8857, 0.8801, 0.5095], ["Si", 0.5033, 0.6502, 0.9366], ["O", 0.9075, 0.9941, 0.31], ["O", 0.0216, 0.3448, 0.5176], ["O", 0.6945, 0.4258, 0.3263], ["Si", 0.6541, 0.8335, 0.8849], ["O", 0.8082, 0.6715, 0.6465], ["Ge", 0.1266, 0.7881, 0.1111], ["O", 0.2458, 0.0769, 0.5665], ["O", 0.518, 0.9996, 0.0915], ["O", 0.5432, 0.9409, 0.3278], ["Ge", 0.1522, 0.9749, 0.5397], ["Si", 0.1549, 0.4201, 0.8933], ["Si", 0.608, 0.398, 0.4261], ["Si", 0.7649, 0.1241, 0.7118], ["Si", 0.9421, 0.5582, 0.8982], ["Si", 0.3304, 0.172, 0.54], ["O", 0.4201, 0.2375, 0.2198], ["O", 0.8674, 0.252, 0.9399], ["Si", 0.5603, 0.4321, 0.9963], ["Si", 0.2613, 0.6227, 0.9526], ["Ge", 0.4686, 0.9041, 0.7278], ["O", 0.6988, 0.0425, 0.219], ["O", 0.0366, 0.9904, 0.6195], ["O", 0.449, 0.885, 0.5862], ["O", 0.632, 0.845, 0.1591], ["O", 0.4933, 0.4114, 0.8854], ["O", 0.2772, 0.2792, 0.5982], ["O", 0.0483, 0.4892, 0.8601], ["O", 0.3307, 0.787, 0.3999], ["O", 0.3525, 0.6793, 0.6084], ["O", 0.4797, 0.396, 0.0924], ["O", 0.2053, 0.7871, 0.2272], ["O", 0.8058, 0.4556, 0.617], ["O", 0.4517, 0.1501, 0.5855], ["O", 0.6216, 0.4002, 0.7127], ["Si", 0.279, 0.3867, 0.6707], ["O", 0.665, 0.3241, 0.5196], ["O", 0.4276, 0.7731, 0.2075], ["Si", 0.9129, 0.6613, 0.133], ["Si", 0.185, 0.2308, 0.0384], ["O", 0.942, 0.0588, 0.0043], ["O", 0.9499, 0.6067, 0.0193], ["O", 0.6355, 0.1063, 0.6935], ["O", 0.4943, 0.3456, 0.3904], ["O", 0.0233, 0.1784, 0.3853], ["O", 0.9003, 0.8522, 0.7183], ["O", 0.8782, 0.3825, 0.1143], ["O", 0.4439, 0.0376, 0.7642], ["O", 0.5965, 0.5264, 0.4659], ["O", 0.0942, 0.9056, 0.0389], ["O", 0.6004, 0.8784, 0.7716], ["O", 0.3836, 0.6477, 0.9922], ["O", 0.0747, 0.4584, 0.1807], ["Ge", 0.8121, 0.37, 0.9899], ["Si", 0.8366, 0.1239, 0.9541], ["O", 0.0707, 0.0557, 0.1881], ["O", 0.833, 0.0456, 0.6318], ["O", 0.487, 0.2439, 0.7695], ["O", 0.1755, 0.699, 0.0132], ["Si", 0.6278, 0.0398, 0.3304], ["O", 0.2533, 0.6358, 0.8195], ["Si", 0.3785, 0.3256, 0.1332], ["Ge", 0.3653, 0.6868, 0.7493], ["Si", 0.7193, 0.357, 0.635], ["Ge", 0.0707, 0.464, 0.567], ["O", 0.3498, 0.1905, 0.4119], ["O", 0.5811, 0.5618, 0.9951], ["O", 0.7032, 0.9224, 0.9662], ["O", 0.152, 0.1094, 0.006], ["O", 0.9397, 0.3707, 0.3193], ["Ge", 0.8179, 0.9271, 0.3947], ["O", 0.1233, 0.9749, 0.4005], ["O", 0.314, 0.2605, 0.0372], ["Si", 0.9448, 0.4428, 0.2076], ["Si", 0.3224, 0.8252, 0.2725], ["O", 0.9825, 0.5678, 0.5791]]}, "structure_after_r2scan": {"lattice_angstrom": [[12.196, 0.273, -0.029], [0.273, 12.453, 0.176], [-0.029, 0.176, 12.239]], "sites_fractional": [["Ge", 0.453, 0.9428, 0.1889], ["O", 0.1579, 0.2486, 0.1794], ["Ge", 0.6915, 0.5857, 0.3703], ["O", 0.4002, 0.4175, 0.6871], ["O", 0.1963, 0.4767, 0.612], ["O", 0.8052, 0.6017, 0.4555], ["O", 0.9028, 0.5627, 0.2266], ["Si", 0.4646, 0.2379, 0.3551], ["O", 0.2206, 0.3639, 0.7925], ["Ge", 0.347, 0.8034, 0.5271], ["O", 0.2369, 0.4907, 0.9666], ["O", 0.7855, 0.2484, 0.6708], ["O", 0.1281, 0.3104, 0.9741], ["O", 0.3661, 0.8202, 0.7782], ["Si", 0.7352, 0.7819, 0.2143], ["O", 0.6744, 0.3549, 0.0011], ["O", 0.6866, 0.9795, 0.4225], ["O", 0.0134, 0.7339, 0.1612], ["O", 0.8236, 0.8308, 0.2977], ["O", 0.6653, 0.6937, 0.2836], ["O", 0.3081, 0.9461, 0.2242], ["O", 0.7578, 0.7624, 0.8541], ["O", 0.9333, 0.6488, 0.8139], ["O", 0.804, 0.721, 0.1191], ["O", 0.5627, 0.7589, 0.9503], ["Ge", 0.6556, 0.0014, 0.0844], ["Si", 0.1741, 0.3672, 0.2286], ["O", 0.7474, 0.0997, 0.0353], ["Ge", 0.023, 0.0621, 0.3275], ["Si", 0.8455, 0.7369, 0.7605], ["Si", 0.0366, 0.3102, 0.3985], ["O", 0.2961, 0.4004, 0.1981], ["Si", 0.0663, 0.0267, 0.0641], ["O", 0.1521, 0.3603, 0.3603], ["O", 0.4908, 0.6268, 0.8016], ["O", 0.8415, 0.4687, 0.9002], ["Si", 0.5047, 0.1287, 0.7084], ["Si", 0.8343, 0.5758, 0.5819], ["O", 0.2182, 0.8537, 0.569], ["O", 0.57, 0.1607, 0.3854], ["O", 0.8131, 0.0956, 0.8277], ["Si", 0.9136, 0.9353, 0.6208], ["Si", 0.5, 0.3626, 0.7634], ["O", 0.8845, 0.8743, 0.5094], ["Si", 0.5067, 0.6468, 0.9335], ["O", 0.8865, 0.0439, 0.353], ["O", 0.0198, 0.3469, 0.5271], ["O", 0.6893, 0.4532, 0.3175], ["Si", 0.6471, 0.8339, 0.8836], ["O", 0.7957, 0.6741, 0.6566], ["Ge", 0.1345, 0.7745, 0.1038], ["O", 0.2396, 0.0787, 0.553], ["O", 0.506, 0.0145, 0.0792], ["O", 0.5004, 0.9813, 0.3163], ["Ge", 0.1509, 0.9748, 0.5331], ["Si", 0.1605, 0.4119, 0.8996], ["Si", 0.6047, 0.418, 0.4175], ["Si", 0.7655, 0.123, 0.7075], ["Si", 0.9433, 0.5488, 0.8993], ["Si", 0.324, 0.1736, 0.54], ["O", 0.4386, 0.2339, 0.2262], ["O", 0.876, 0.2452, 0.9508], ["Si", 0.561, 0.4259, 0.9937], ["Si", 0.2635, 0.6162, 0.942], ["Ge", 0.4655, 0.8993, 0.7184], ["O", 0.672, 0.0654, 0.2182], ["O", 0.0362, 0.9825, 0.617], ["O", 0.4498, 0.8861, 0.5753], ["O", 0.6555, 0.8713, 0.1583], ["O", 0.4916, 0.4069, 0.8839], ["O", 0.267, 0.2755, 0.6032], ["O", 0.0507, 0.479, 0.859], ["O", 0.3396, 0.7843, 0.3887], ["O", 0.3639, 0.6781, 0.5988], ["O", 0.4817, 0.3929, 0.0923], ["O", 0.2248, 0.75, 0.2123], ["O", 0.7994, 0.4592, 0.6276], ["O", 0.4447, 0.1469, 0.591], ["O", 0.6179, 0.3854, 0.7115], ["Si", 0.2761, 0.3798, 0.6752], ["O", 0.6699, 0.3431, 0.5094], ["O", 0.4418, 0.7991, 0.1967], ["Si", 0.9193, 0.6544, 0.1301], ["Si", 0.1946, 0.2238, 0.0539], ["O", 0.9579, 0.0487, 0.9881], ["O", 0.9547, 0.5927, 0.0208], ["O", 0.6348, 0.1069, 0.6957], ["O", 0.495, 0.36, 0.3846], ["O", 0.0429, 0.1831, 0.3939], ["O", 0.9029, 0.8455, 0.7187], ["O", 0.8727, 0.3831, 0.1214], ["O", 0.4451, 0.0288, 0.7659], ["O", 0.5839, 0.543, 0.4591], ["O", 0.1126, 0.9043, 0.0522], ["O", 0.5975, 0.8604, 0.7602], ["O", 0.3841, 0.6432, 0.9861], ["O", 0.0752, 0.4453, 0.1785], ["Ge", 0.8154, 0.3636, 0.9938], ["Si", 0.8462, 0.1185, 0.9529], ["O", 0.0378, 0.0558, 0.1888], ["O", 0.8293, 0.0387, 0.6298], ["O", 0.4807, 0.2356, 0.7767], ["O", 0.1717, 0.6955, 0.9943], ["Si", 0.6104, 0.0472, 0.3317], ["O", 0.2596, 0.6286, 0.8081], ["Si", 0.3868, 0.32, 0.1379], ["Ge", 0.3702, 0.6843, 0.7409], ["Si", 0.7189, 0.3577, 0.6302], ["Ge", 0.0634, 0.4637, 0.5775], ["O", 0.3506, 0.2081, 0.4152], ["O", 0.5839, 0.5527, 0.992], ["O", 0.6721, 0.9366, 0.9514], ["O", 0.1634, 0.1048, 0.0241], ["O", 0.9399, 0.3697, 0.3257], ["Ge", 0.8177, 0.9305, 0.394], ["O", 0.1137, 0.9704, 0.3949], ["O", 0.3238, 0.252, 0.0464], ["Si", 0.945, 0.4391, 0.2107], ["Si", 0.3239, 0.817, 0.2596], ["O", 0.9734, 0.5689, 0.5875]]}, "run_times": ["r²SCAN and HSE06 on the channel's crystal in our DFT code (8 atoms): 8 s on 16 vCPUs (Intel Xeon).", "melt, quench and vibrations of the glass with PET-MAD, 6 runs (120 atoms): 1,180 to 2,224 s each on 4 vCPUs (AMD EPYC, Intel Xeon).", "r²SCAN relaxation of the glass in our DFT code, 6 runs (120 atoms): 95 to 246 s each on 16 vCPUs (AMD EPYC, Intel Xeon).", "levels of the glass in our DFT code, once with HSE06 and twice with dielectric-dependent PBE0, 6 runs (120 atoms): 286 to 622 s each on 16 vCPUs (AMD EPYC).", "melt and quench of the insulator on the channel with PET-MAD, 10 runs (288 atoms): 823 to 2,573 s each on 16 vCPUs (AMD EPYC, Intel Xeon).", "r²SCAN relaxation of the stack in our DFT code, 10 runs (384 atoms): 162 to 491 s each on 16 vCPUs (AMD EPYC, Intel Xeon)."]}